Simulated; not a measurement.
{"formula": "TaSe4", "space_group": "P4/mcc", "property": "surface energy and work function", "of": {"face": "(2 1 0)", "termination": "Se, with Se at 0.53 Å, Se at 0.71 Å and Se at 1.96 Å beneath it as cut"}, "method": {"name": "r²SCAN on a slab", "program": "dft", "known_error": "In our r²SCAN tests, work functions were 0.2 eV too low on average and up to 0.7 (37 faces of 16 crystals), and five elements' mean surface energies within 21% of measurement; compounds' are untested."}, "notes": ["The surface stress is rough: in our test on one face of a metal, it went from 0.8 to 1.9 N/m with the mesh and the thickness.", "The cut isn't flat, but goes round some atoms.", "The cut breaks 7.0 Se–Se (2.55 Å) bonds per nm², for the two new faces together.", "The slab is bare and stoichiometric. A learned potential (PET-OMat) chose its cut and starting positions, from which r²SCAN relaxed it. A reconstruction may have been missed, and no other thickness was tried.", "The values leave out spin–orbit coupling."], "caution": "Some of these results are doubtful; see the notes after them.", "structure": {"cell": {"a": 5.968, "c": 6.433}, "sites": [["Ta", "2a", 0, 0, 0.25], ["Se", "8m", 0.1338, 0.3333, 0]], "relaxed_in": "r²SCAN", "starting_structure": "a calculated one, made by putting other elements into a structure from the Materials Project or the Crystallography Open Database and relaxing it with the learned potential PET-OMat", "slab": {"atoms": 40, "thickness_A": 10.7, "surface_cell": {"a": 6.43, "b": 13.35, "gamma": 90.0}}}, "values": {"surface_energy_J_per_m2": 0.053, "work_function_eV": 4.47, "tensile_surface_stress_averaged_over_directions_N_per_m": -0.1, "outer_atoms_move_out_from_slab_middle_A": {"Se": -0.32}}, "ground_state": {"method": "r²SCAN", "program": "dft", "energy_above_hull_meV_per_atom": 46, "magnetic_order": "none"}, "notes_on_the_results": {"notes": ["Relaxing forms new Se–Se bonds of 2.33 Å in place of severed ones.", "The surface energy is so low that long-range dispersion forces, which r²SCAN lacks, may add much to it.", "The atoms of so soft a crystal can stay where the learned potential left them, with forces under the limit, so the outer atoms' moves are unsure."]}, "run_times": {"this_property": ["The learned potential PET-OMat, first guess at the structure, which DFT may not use (10 atoms): 9 s on 4 vCPUs (AMD EPYC).", "The learned potential PET-OMat, screening and relaxations of candidate slabs, 3 runs (at most 112 atoms): from 33 s (1 face) to 3.1 min (13 faces) on 16 vCPUs, summing to 4.7 min.", "r²SCAN relaxation in a fixed cell (30 atoms, 42 k-points, cell with vacuum, 7 steps): 2.1 min on 4 vCPUs (Intel Xeon 6975P-C).", "r²SCAN single point, 4 runs: from 21 s (10 atoms, 1,125 k-points) to 1.8 min (30 atoms, 90 k-points, cell with vacuum) on 4 vCPUs, summing to 3.8 min.", "r²SCAN relaxation in a fixed cell, 2 runs (cell with vacuum): 37 s (30 atoms, 30 k-points, 6 steps) and 78 s (40 atoms, 18 k-points, 7 steps) on 16 vCPUs (AMD EPYC).", "r²SCAN single point, 2 runs (cell with vacuum): 27 s (30 atoms, 63 k-points) and 71 s (40 atoms, 45 k-points) on 16 vCPUs (AMD EPYC).", "Together these used 2.6 vCPU-hours.", "These runs were for 3 cuts of its faces together."]}}